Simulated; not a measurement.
{"formula": "CaNi2(P2O7)2", "space_group": "P1", "property": "Bader charges", "method": {"name": "r²SCAN+U (U = 2.4 eV on Ni), with Bader's analysis of the density", "program": "our DFT code", "known_error": "In our tests on over 100 crystals, our DFT code's and VASP's mean charges of an element differed by 0.01 e in the median, and by about 0.3 e at most, in perchlorates, where our DFT code's match a calculation with all the electrons."}, "notes": ["Sites are numbered by element in the order of the structure's list, and are given only where an element's atoms differ by 0.05 e or more.", "A Bader charge is not an oxidation state: in a salt it's usually smaller, and in an alloy it also counts how the atoms share the space.", "Our own script averages the atoms' charges, and gives any maximum of the density on a bond between two like atoms of a non-metal or metalloid to those atoms.", "The remaining notes are on the crystal's structure and ground state.", "In our tests on oxides, the gap in r²SCAN with a U missed measured ones by 0.5 eV on average, and was about as often too wide as too narrow.", "r²SCAN+U can choose the wrong magnetic order, or give one to a crystal that really has none."], "structure": {"cell": {"a": 6.425, "b": 6.544, "c": 6.437, "alpha": 67.09, "beta": 88.53, "gamma": 84.12}, "sites": [["Ca", "1a", -0.0246, 0.0277, -0.0611], ["Ni", "1a", 0.2226, 0.1703, 0.387], ["Ni", "1a", 0.5112, 0.3751, 0.9662], ["P", "1a", 0.0057, 0.5015, 0.9343], ["P", "1a", 0.2468, 0.6386, 0.5059], ["P", "1a", 0.4892, 0.9058, 0.8459], ["P", "1a", 0.7313, 0.0556, 0.4269], ["O", "1a", 0.0703, 0.6469, 0.6802], ["O", "1a", 0.203, 0.4673, 0.4115], ["O", "1a", 0.1925, 0.3204, 0.0369], ["O", "1a", 0.2456, 0.8746, 0.3367], ["O", "1a", 0.2821, 0.0225, 0.7252], ["O", "1a", 0.4522, 0.5336, 0.6364], ["O", "1a", 0.4733, 0.6712, 1.0072], ["O", "1a", 0.5396, 0.2124, 0.3066], ["O", "1a", 0.5853, 0.0596, 0.9371], ["O", "1a", 0.6483, 0.8837, 0.6561], ["O", "1a", 0.8131, 0.922, 0.2889], ["O", "1a", 0.8247, 0.3775, 0.9159], ["O", "1a", 0.909, 0.1571, 0.4892], ["O", "1a", 0.9614, 0.6619, 0.0451]], "relaxed_in": "r²SCAN+U (U = 2.4 eV on Ni)", "starting_structure": "a calculated one from the Materials Project"}, "values": {"mean_charges_e": {"Ca": 1.68, "Ni": 1.49, "P": 3.88, "O": -1.44}, "charges_of_unlike_sites_e": {"O1": -1.61, "O2": -1.22, "O3": -1.51, "O4": -1.47, "O5": -1.49, "O6": -1.26, "O7": -1.47, "O8": -1.43, "O9": -1.41, "O10": -1.61, "O11": -1.22, "O12": -1.53, "O13": -1.46, "O14": -1.5}, "mean_basin_volumes_Å3": {"Ca": 12.1, "Ni": 8.7, "P": 2.8, "O": 14.5}}, "ground_state": {"method": "r²SCAN+U", "program": "our DFT code", "energy_above_hull_meV_per_atom": 109, "magnetic_order": "antiferromagnetic"}, "run_times": {"this_property": ["Our DFT code, r²SCAN+U single point with Bader charges (42 atoms, 90 k-points, spin-polarised): 2.9 min on 16 vCPUs (AMD EPYC)."]}}